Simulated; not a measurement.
{"formula": "Mg3InGaO6", "space_group": "R3m", "property": "Raman spectrum", "method": {"name": "harmonic modes at Γ, from force constants, Born charges and Raman tensors by perturbation theory in r²SCAN, with Placzek's formula for a powder's areas at 532 nm and 300 K, off resonance", "program": "The DFT code, with our own scripts for the modes, their symmetries and their areas", "known_error": "In our tests on 40 insulators, half of 110 measured Raman lines were met within 1.4%, and nine in ten within 7%; the line of largest area was the one that is measured strongest in 8 of 10 crystals (whose spectra we took from memory), and no efficiency was set against a measured one."}, "notes": ["Strongest means of largest area. Widths aren't calculated, and a narrow line may stand taller.", "Only a few kinds of bond are examined in naming a mode's motion, so it may also stretch others.", "Stability away from Γ wasn't calculated.", "The remaining notes are on the crystal's structure and ground state.", "The gap in r²SCAN is typically 20 to 30% too narrow, by our tests."], "caution": "Some of these results are doubtful; see the notes after them.", "values": {"lines_allowed_by_symmetry": 20, "strongest_line_cm-1": 626, "strongest_line_percent_of_area": 24, "strongest_line_efficiency_1e-9_per_cm_per_sr": 19, "total_efficiency_1e-9_per_cm_per_sr": 79, "lines": [{"frequency_cm-1": 64, "symmetry": "E", "area_percent_of_strongest": "<1", "kinetic_energy_and_motion": "In 46%, Ga 23%, O 21%"}, {"frequency_cm-1": 114, "symmetry": "E", "area_percent_of_strongest": 15, "kinetic_energy_and_motion": "Mg 56%, O 35%"}, {"frequency_cm-1": 126, "symmetry": "A1", "area_percent_of_strongest": 12, "kinetic_energy_and_motion": "In 40%, Ga 28%, O 27%"}, {"frequency_cm-1": 174, "symmetry": "E", "area_percent_of_strongest": 25, "kinetic_energy_and_motion": "Mg 62%, O 31%"}, {"frequency_cm-1": 207, "symmetry": "E", "area_percent_of_strongest": 7, "kinetic_energy_and_motion": "Mg 47%, Ga 32%, O 21%"}, {"frequency_cm-1": 223, "symmetry": "A1", "area_percent_of_strongest": 9, "kinetic_energy_and_motion": "Mg 56%, O 33%"}, {"frequency_cm-1": 328, "symmetry": "E", "area_percent_of_strongest": 20, "kinetic_energy_and_motion": "O 89%"}, {"frequency_cm-1": 334, "symmetry": "A1", "area_percent_of_strongest": 13, "kinetic_energy_and_motion": "Mg 61%, O 26%"}, {"frequency_cm-1": 342, "symmetry": "E", "area_percent_of_strongest": 19, "kinetic_energy_and_motion": "O 93%"}, {"frequency_cm-1": 381, "symmetry": "A1", "area_percent_of_strongest": 28, "kinetic_energy_and_motion": "Mg 56%, O 37%"}, {"frequency_cm-1": 403, "symmetry": "A1", "area_percent_of_strongest": 10, "kinetic_energy_and_motion": "O 46%, Ga 33%, Mg 21%"}, {"frequency_cm-1": 479, "symmetry": "E", "area_percent_of_strongest": 33, "kinetic_energy_and_motion": "O 63%, Mg 37%; stretches Mg–O"}, {"frequency_cm-1": 511, "symmetry": "E", "area_percent_of_strongest": 10, "kinetic_energy_and_motion": "O 66%, Mg 30%; stretches Mg–O"}, {"frequency_cm-1": 531, "symmetry": "E", "area_percent_of_strongest": 3, "kinetic_energy_and_motion": "O 67%, Mg 31%; stretches Mg–O"}, {"frequency_cm-1": 539, "symmetry": "A1", "area_percent_of_strongest": 3, "kinetic_energy_and_motion": "O 80%, Mg 19%; stretches Mg–O"}, {"frequency_cm-1": 572, "symmetry": "E", "area_percent_of_strongest": 16, "kinetic_energy_and_motion": "O 87%; stretches Ga–O"}, {"frequency_cm-1": 590, "symmetry": "A1", "area_percent_of_strongest": 11, "kinetic_energy_and_motion": "O 92%; stretches Mg–O"}, {"frequency_cm-1": 626, "symmetry": "A1", "area_percent_of_strongest": 100, "kinetic_energy_and_motion": "O 90%"}, {"frequency_cm-1": 663, "symmetry": "A1", "area_percent_of_strongest": 66, "kinetic_energy_and_motion": "O 74%, Mg 20%; stretches Mg–O and Ga–O"}, {"frequency_cm-1": 699, "symmetry": "A1", "area_percent_of_strongest": 21, "kinetic_energy_and_motion": "O 69%, Mg 31%; stretches Mg–O"}], "optical_modes_by_where_symmetry_allows_them": {"Raman and infrared": "10A1 + 10E"}, "mean_electronic_permittivity": 3.33}, "structure": {"cell": {"a": 3.319, "c": 40.596}, "sites": [["Mg", "3a", 0, 0, 0], ["Mg", "3a", 0, 0, 0.1208], ["Mg", "3a", 0, 0, 0.5169], ["In", "3a", 0, 0, 0.2584], ["Ga", "3a", 0, 0, 0.3941], ["O", "3a", 0, 0, 0.0612], ["O", "3a", 0, 0, 0.1692], ["O", "3a", 0, 0, 0.3467], ["O", "3a", 0, 0, 0.4418], ["O", "3a", 0, 0, 0.5654], ["O", "3a", 0, 0, 0.9519]], "relaxed_in": "r²SCAN", "starting_structure": "a calculated one, made by putting other elements into a structure from the Materials Project or the Crystallography Open Database and relaxing it with the learned potential PET-OMat"}, "ground_state": {"method": "r²SCAN", "program": "dft", "energy_above_hull_meV_per_atom": 52, "magnetic_order": "none"}, "notes_on_the_results": {"notes": ["The line at 663 cm⁻¹ is 66% as strong as the strongest, so the calculation's error could make them change places.", "In the vibration at 626 cm⁻¹, with the largest move of an atom taken as 0.1 Å, the first-order changes of length include 0.00 to +0.12 Å for Ga–O (1.92 to 1.94 Å long, and changing most at 1.92), −0.09 to +0.07 Å for Mg–O (1.95 to 2.00 Å long, and changing most at 1.95) and +0.02 to +0.05 Å for In–O (2.19 to 2.21 Å long).", "For the three strongest lines, the sites with at least 15% of the kinetic energy are: O3 (42%) and O6 (34%) in the A1 line at 626 cm⁻¹; O4 (36%) and O5 (30%) in the A1 line at 663 cm⁻¹; O2 (63%) and Mg3 (37%) in the E line at 479 cm⁻¹. An element's sites are numbered in the structure's order.", "With a least direct gap of only 2.93 eV in r²SCAN, the Raman strengths are rough, and in our test a gap of 1.2 eV gave ZnO the wrong strongest line. They grow fast as a gap narrows, so any error in the gap shows in them, and a laser of 2.33 eV that is near the real gap, or above it, gives other strengths, by resonance.", "Polar modes are given at their transverse frequencies, with only the Raman area that is scattered within about 15 cm⁻¹ of those. Their longitudinal and oblique waves scatter at other frequencies, up to 705 cm⁻¹, and are left out of the lines, the total and the shares."]}, "run_times": {"this_property": ["r²SCAN DFPT Γ-point phonons, permittivity and Born charges with their ground state (11 atoms, 128 k-points, further k-points of its own for the field's response): 50 s on 4 vCPUs (AMD EPYC 9R45).", "r²SCAN DFPT Raman tensors and χ⁽²⁾ with their ground state (11 atoms, 100 k-points, further k-points of its own for the field's response): 49 s on 16 vCPUs (AMD EPYC).", "Together these used 16 vCPU-minutes."]}}